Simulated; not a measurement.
{"formula": "BaGaH5", "space_group": "P2_1", "property": "second-order optical susceptibility", "method": {"name": "r²SCAN perturbation theory to third order, for the electrons at low frequency with the ions held", "program": "The DFT code, with our own scripts for the figures over directions", "known_error": "In our tests on 17 crystals with gaps over 1.5 eV in r²SCAN, a main entry was typically 15% from the one measured with infrared light and at worst 3 times it, in NaNO₂, and small entries were far rougher."}, "notes": ["The response has local fields but no excitons, and keeps r²SCAN's own gap, which is about 3.7 eV on its k-mesh, though a mesh can miss the band edges.", "d is half of χ⁽²⁾, in Voigt's notation with x, y and z along a, b and c. Symmetry, and Kleinman's at low frequency, gives the entries that aren't listed, and all change sign in the inverted crystal.", "A powder's d is Kurtz and Perry's root mean square over orientations, which ignores phase matching. The largest d is a size, without its sign.", "The remaining notes are on the crystal's structure and ground state.", "The gap in r²SCAN is typically 20 to 30% too narrow, by our tests."], "structure": {"cell": {"a": 4.991, "b": 4.564, "c": 8.623, "beta": 90.03}, "sites": [["Ba", "2a", 0.2491, 0, 0.3375], ["Ga", "2a", 0.2514, 0.0892, 0.8586], ["H", "2a", -0.0037, 0.9839, 0.7627], ["H", "2a", 0.2477, 0.9724, 0.0283], ["H", "2a", 0.2507, 0.4965, 0.5162], ["H", "2a", 0.2513, 0.4359, 0.8415], ["H", "2a", 0.4894, 0.4842, 0.2333]], "relaxed_in": "r²SCAN", "starting_structure": "a calculated one from the Materials Project"}, "values": {"powder_d_pm_per_V": 0.96, "largest_d_with_pump_and_harmonic_polarised_alike_pm_per_V": 1.64, "light_polarised_for_that_d": "at θ = 41° from z and φ = 90° from x", "d_pm_per_V": {"d23": 1.25, "d22": 0.85, "d16": 0.04, "d14": 0.0}, "refractive_indices_for_light_polarised": {"at θ = 1° from z and φ = 180° from x": 1.917, "along b": 1.928, "at θ = 89° from z and φ = 0° from x": 1.93}, "miller_ratio_pm_per_V": 0.049}, "ground_state": {"method": "r²SCAN", "program": "dft", "energy_above_hull_meV_per_atom": 0, "magnetic_order": "none"}, "notes_on_the_results": {"notes": ["Miller's ratio is the powder's d over the cube of the mean linear susceptibility. The run bounds its own numerical error at 0.01 pm/V in an entry of d.", "The remaining notes are on the crystal's structure and ground state.", "The crystal's structure is within 0.1 Å of space group Pmn2_1."]}, "run_times": {"this_property": ["r²SCAN DFPT Raman tensors and χ⁽²⁾ with their ground state (14 atoms, 32 k-points, 144-point k-mesh for the density and further k-points of its own for the field's response): 43 s on 16 vCPUs (AMD EPYC)."]}}